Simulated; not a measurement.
{"formula": "MnO", "space_group": "Fm-3m", "property": "a structure, formation energy and energy above competing phases from up to four learned potentials", "method": {"name": "a look by learned potentials, starting from the crystal as relaxed in r²SCAN+U (U = 1.7 eV on Mn)", "program": "UPET 0.3.1; MACE 0.3.16; ASE 3.30", "run_in": "the learned potential PET-OMATPES", "as_run": ["Learned potentials relaxed the crystal again, with its symmetry kept, so the structure and all values here come from their relaxations and not from DFT's. They give no moments and no gap. This is PET-OMATPES's structure."], "in_general": "Up to four learned potentials, and not DFT, relax the crystal, its elements and its likeliest competing phases: PET-MAD 1.6 and PET-OMATPES, which learned r²SCAN, and PET-OMat and MACE-MPA-0, which learned PBE. The first that suits it gives the values. None has dispersion or tells magnetic orders apart. For nine in ten dense, nonmagnetic crystals, volume was within 1% of r²SCAN's, and energy above competing phases within 25 meV per atom. ASE relaxes each structure, and our own scripts compare their energies. A gas is taken as a solid, with a fixed correction to r²SCAN's gas in the potentials that learned that functional."}, "notes": ["potential | learned from | space group | volume (Å³ per atom) | formation energy (eV per atom) | height above the lowest mixture (meV per atom) | height above the formula's lowest other listed structure (meV per atom)", "PET-OMATPES learned plain r²SCAN, with no Hubbard U and no fitted references, so its energies aren't on the scale of a ground state in r²SCAN+U.", "Fixed settings of the potentials' relaxations of a crystal and its competing phases, unless a run says otherwise: BFGS moves the atoms and the cell together, in steps of up to 0.15 Å, until the forces are under 0.003 eV/Å or ten energies in a row lie within 0.04 meV per atom. It stops after 300 steps, or fewer in a cell of over 20 atoms, and has then settled only if its energy moved by under 2 meV per atom in the last fifth of those steps."], "caution": "Some of these results are doubtful; see the notes after them.", "values": {"volume_in_a_learned_potential_at_its_own_relaxed_structure_in_Å³_per_atom": 10.97, "formation_energy_in_a_learned_potential_at_its_own_relaxed_structures_in_eV_per_atom": -1.902, "energy_above_competing_phases_in_a_learned_potential_at_its_own_relaxed_structures_in_meV_per_atom": -25}, "structure": {"cell": {"a": 4.442}, "sites": [["Mn", "4a", 0, 0, 0], ["O", "4b", 0.5, 0.5, 0.5]], "relaxed_in": "r²SCAN+U (U = 1.7 eV on Mn)", "starting_structure": "a measured one from the Crystallography Open Database"}, "notes_on_the_results": {"notes": ["Learned potentials relaxed the crystal again, with its symmetry kept, so the structure and all values here come from their relaxations and not from DFT's. They give no moments and no gap. This is PET-OMATPES's structure.", "Relaxed MnO: space group Fm-3m, 2 atoms in the primitive cell, 10.97 Å³ per atom, 5.37 g/cm³", "{\"group\": \"Fm-3m\", \"cell\": {\"a\": 4.443}, \"sites\": [[\"Mn\", \"4a\", 0, 0, 0], [\"O\", \"4b\", 0.5, 0.5, 0.5]]}", "Neighbours: Mn has 6 O at 2.22 Å [MnO₆ octahedron]. O has 6 Mn at 2.22 Å. The shortest Mn–Mn distance is 3.14 Å.", "PET-OMATPES | r²SCAN | Fm-3m | 10.97 | −1.902 | −25 | −40", "PET-OMat | PBE | Fm-3m | 11.50 | not given | not given | −22", "MACE-MPA-0 | PBE | Fm-3m | 11.67 | not given | not given | −13", "Each potential's energies are on its own scale. It relaxed the elements too, and the listed phases that were likeliest to compete: 5 compounds of other formulas and 2 other structures of this formula. In PET-OMATPES the energy above these competing phases is −25 meV per atom, which is the height above the mixture.", "PET-MAD is left out, since it learned from calculations without spin. PET-OMat and MACE-MPA-0 learned the oxides and fluorides of Mn with a Hubbard U and the metal without, so those energies can't be compared. Given the above, the following numbers count as no result, and can be far off. PET-MAD gave a volume of 8.39 Å³ per atom, a formation energy of −0.805 eV per atom, a height of 457 meV per atom above the lowest mixture and a height of 386 meV per atom above the formula's lowest other listed structure. PET-OMat gave a formation energy of −0.759 eV per atom and a height of 53 meV per atom above the lowest mixture. MACE-MPA-0 gave a formation energy of −0.715 eV per atom and a height of 51 meV per atom above the lowest mixture.", "In PET-OMATPES, the lowest mixture is 97% Mn₁₇O₁₈ (structure by analogy, space group P-1) and 3% elemental Mn (space group I-43m), by atoms. In PET-OMat and MACE-MPA-0, it is 88% Mn₃O₄ (space group I4_1/amd) and 12% elemental Mn (space group I-43m), by atoms. In PET-MAD, it is 88% Mn₃O₄ (space group Fd-3m, relaxed from I4_1/amd) and 12% elemental Mn (space group I-43m), by atoms. In PET-OMATPES, PET-OMat and PET-MAD, the formula's lowest other listed structure is MnO (from the Materials Project, space group P6_3mc). In MACE-MPA-0, it is MnO (from the Materials Project, space group P6_3/mmc, relaxed from P6_3mc).", "Relaxing the crystal took 3 steps in PET-OMATPES (from PET-OMat's result), 3 steps in PET-OMat and 3 steps in MACE-MPA-0."]}, "run_times": {"this_calculation": ["The learned potentials MACE-MPA-0, PET-MAD, PET-OMat and PET-OMATPES, relaxation in each, 13 runs: from 27 s (29 atoms) to 3.2 min (42 atoms) on 4 vCPUs, summing to 15 min."]}}